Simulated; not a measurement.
{"formula": "YPtIn4", "space_group": "Cmcm", "property": "Bader charges", "method": {"name": "r²SCAN, with Bader's analysis of the density", "program": "our DFT code", "known_error": "In our tests on over 100 crystals, our DFT code's and VASP's mean charges of an element differed by 0.01 e in the median, and by about 0.3 e at most, in perchlorates, where our DFT code's match a calculation with all the electrons."}, "notes": ["Sites are numbered by element in the order of the structure's list, and are given only where an element's atoms differ by 0.05 e or more.", "A Bader charge is not an oxidation state: in a salt it's usually smaller, and in an alloy it also counts how the atoms share the space.", "Our own script averages the atoms' charges, and gives any maximum of the density on a bond between two like atoms of a non-metal or metalloid to those atoms.", "Electrons between the atoms, as in an electride, count as an atom's unless the density has a maximum there.", "The values leave out spin–orbit coupling."], "structure": {"cell": {"a": 4.406, "b": 16.37, "c": 7.666}, "sites": [["Y", "4c", 0, 0.3713, 0.25], ["Pt", "4c", 0, 0.73, 0.25], ["In", "4a", 0, 0, 0], ["In", "4c", 0, 0.5633, 0.25], ["In", "8f", 0, 0.1813, 0.05]], "relaxed_in": "r²SCAN", "starting_structure": "a calculated one from the Alexandria database"}, "values": {"mean_charges_e": {"Y": 1.65, "Pt": -1.6, "In": -0.01}, "charges_of_unlike_sites_e": {"In1": -0.35, "In2": -0.12, "In3": 0.21}, "mean_basin_volumes_Å3": {"Y": 17.9, "Pt": 25.4, "In": 23.7}}, "ground_state": {"method": "r²SCAN", "program": "our DFT code", "energy_above_hull_meV_per_atom": 39, "magnetic_order": "none"}, "run_times": {"this_property": ["Our DFT code, r²SCAN single point with Bader charges (12 atoms, 360 k-points): 17 s on 16 vCPUs (AMD EPYC)."]}}